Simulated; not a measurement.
{"conductor": "Al3Sc (L12)", "boundary": "Σ3 (112)[1-10] symmetric tilt boundary", "disorientation_deg": 60.0, "guest": "Ni in place of Sc", "series": ["The resistance that guests add to the Σ3 (112)[1-10] symmetric tilt boundary of Al3Sc (L12)", "The resistance that Ni adds to conductors' grain boundaries"], "method": "Landauer transmission at zero bias between two semi-infinite perfect crystals, from plane-wave PAW DFT in our DFT code, in r²SCAN, PBEsol and LAK (the meta-GGA of Lebeda, Aschebrock and Kümmel), all on one structure. The junction's potential comes from a slab of 236 atoms, with about 15 Å or more of each crystal, k-points that span 38 Å or more, a Gaussian smearing of 0.1 eV and no search for lower electronic states. Each crystal's potential comes from a bulk run of its own. The plane waves fade out smoothly around 480 eV in r²SCAN, 360 eV in PBEsol and 570 eV in LAK. The conductance per area, G, is averaged over the electrons' energies at 300 K, with the atoms at rest, and is summed over 442 inequivalent k-points in r²SCAN, which the program refined. With G₁ and G₂ the perfect crystals' ballistic conductances, the specific resistance is 1/G − (1/G₁ + 1/G₂)/2, a formula that takes the arriving electrons' directions to be randomised. 1 fΩ m² is 10⁻¹⁵ Ω m². Those sizes and methods are of the cell with 1.22 guests per nm². The clean boundary has the same cutoffs, in its own repeat.", "structure_found_by": "The clean boundary is flat, ordered and at 0 K. 9,263 trials on interatomic potentials, ranked by the learned potential PET-MAD, proposed its forms, at the crystal's own composition. r²SCAN relaxed the best in a periodic bicrystal, whose boundaries are about 13 Å apart, and this is the lowest that ended soundly, or the simplest that ties with it. It was then set between two perfect crystals at r²SCAN's lattice, which were held at the offset of that bicrystal's grains, and r²SCAN relaxed the 19 Å between them again, in a slab with about 7 Å or more of each. At 0.61 guests per nm², a learned potential proposed the guest's sites, r²SCAN relaxed 9 of them, and the lowest sound one was taken. Each denser cell starts from that site in a smaller repeat, with no new search, so it needn't be the lowest form at its coverage, and whether it would form wasn't calculated. Every cell was relaxed as a bicrystal with guests at one of its two boundaries, whose grains could part and slide, and then between perfect crystals as the clean one was. The guests are an ordered array, and not a random one. The dilute guest had no moment over 0.1 μB, so no cell has spin.", "tests": "On 15 ordered grain boundaries in 11 conductors, 25 Å of each crystal in the slab changed the resistance by at most 0.5%. Relaxing a region about 10 Å thicker around each of those boundaries changed its resistance by at most 2%. As a second code, SIESTA with TBtrans repeated 200 of our smaller ordered boundaries in PBEsol, on the same structures and by the same formula. Of those, 95 had a guest, and 183 were drawn at random. It gave no result on 2 more. Our DFT code's whole resistance differed from SIESTA's by a median 1.3%, and by at most 20%. In seven null tests, in which the guest was the host's own atom in a shaken supercell, the resistance came within 1.5% of the clean boundary's, and our margin for a real change is twice that. Without the refined run, what the guests add in the main method moved by a median 0.2% of the clean boundary's resistance, and by at most 3%, in 51 cells of 19 cases. A null test at copper's coherent twin was then 3.6% off, so without that run the margin is 7% at a boundary that reflects under a tenth.", "lab_check": "We found no usable measurement of what a known amount of an impurity adds to a boundary's resistance. On elemental metals' clean boundaries this method missed its lab check, as in earlier studies, since real polycrystals resisted up to several times as much.", "the_dilute_site": {"about": "In r²SCAN, PBEsol and RPBE, on r²SCAN's structures, scaled to each method's lattice, at a fixed length and at 0 K. A negative energy favours the boundary over the guest's lowest such site in the bulk. In 20 tests, twice the area moved such an energy by about 0.04 eV on average (3 to 6% of the mean size), and by 0.2 eV at most. The lab check above isn't of these energies.", "sort": "in place of Sc", "distance_from_the_boundary's_plane_A": 2.02, "segregation_energy_eV": {"r²SCAN": -1.12, "PBEsol": -1.06, "RPBE": -0.91}}, "by_coverage": [{"guests_per_nm2": 0.61, "guests'_spacing_along_their_rows_and_between_those_A": [13.6, 12.1], "doubts": ["Some of these results are doubtful; see the notes after them."], "results": {"r²SCAN": {"specific_resistance_fOhm_m2": 1.9, "conductance_per_fOhm_m2": 0.2718, "perfect_crystal's_ballistic_conductance_per_fOhm_m2": 0.562, "percent_of_channels_reflected": 51.6, "program's_estimate_of_the_k_sum's_error_in_the_conductance_percent": 0.7}, "PBEsol": {"specific_resistance_fOhm_m2": 1.87, "conductance_per_fOhm_m2": 0.2745, "perfect_crystal's_ballistic_conductance_per_fOhm_m2": 0.564, "percent_of_channels_reflected": 51.4, "program's_estimate_of_the_k_sum's_error_in_the_conductance_percent": 0.7}, "LAK": {"specific_resistance_fOhm_m2": 1.91, "conductance_per_fOhm_m2": 0.2711, "perfect_crystal's_ballistic_conductance_per_fOhm_m2": 0.561, "percent_of_channels_reflected": 51.7, "program's_estimate_of_the_k_sum's_error_in_the_conductance_percent": 0.7}}, "clean_boundary's_specific_resistance_fOhm_m2": {"r²SCAN": 1.78, "PBEsol": 1.74, "LAK": 1.77}, "added_resistance_fOhm_m2": {"r²SCAN": 0.12, "PBEsol": 0.14, "LAK": 0.13}, "added_as_percent_of_the_clean": {"r²SCAN": 7, "PBEsol": 8, "LAK": 7}, "agreement": "All 3 methods with a value have it raise the resistance, by 7% to 8%.", "in_r²SCAN": {"guest's_neighbours_within_1.25_times_its_shortest_bonds_A": {"Al": [2.44, 2.49, 2.5, 2.57, 2.58, 2.65, 2.77, 2.78, 2.84, 2.98]}, "widening_over_the_clean_boundary_A": -0.08, "grains'_slide_from_the_start_A": 0.09, "largest_change_in_a_distance_under_3.5_A_from_the_start_A": 0.07, "guest's_Bader_charge_e": "left out, as the program doubted its basins"}, "notes_on_the_results": {"doubts": ["In r²SCAN and PBEsol and LAK this cell or the clean one lacks the second, refined self-consistent run, so their difference is less sure.", "In the transmission's longer slab r²SCAN leaves a force of 0.10 eV/Å on a relaxed atom."]}}, {"guests_per_nm2": 1.22, "guests'_spacing_along_their_rows_and_between_those_A": [7.1, 11.6], "doubts": ["Some of these results are doubtful; see the notes after them."], "results": {"r²SCAN": {"specific_resistance_fOhm_m2": 2.01, "conductance_per_fOhm_m2": 0.2639, "perfect_crystal's_ballistic_conductance_per_fOhm_m2": 0.562, "percent_of_channels_reflected": 53.0, "program's_estimate_of_the_k_sum's_error_in_the_conductance_percent": 0.7}, "PBEsol": {"specific_resistance_fOhm_m2": 2.0, "conductance_per_fOhm_m2": 0.2654, "perfect_crystal's_ballistic_conductance_per_fOhm_m2": 0.565, "percent_of_channels_reflected": 53.0, "program's_estimate_of_the_k_sum's_error_in_the_conductance_percent": 0.7}, "LAK": {"specific_resistance_fOhm_m2": 2.02, "conductance_per_fOhm_m2": 0.2631, "perfect_crystal's_ballistic_conductance_per_fOhm_m2": 0.561, "percent_of_channels_reflected": 53.1, "program's_estimate_of_the_k_sum's_error_in_the_conductance_percent": 0.7}}, "clean_boundary's_specific_resistance_fOhm_m2": {"r²SCAN": 1.78, "PBEsol": 1.74, "LAK": 1.77}, "added_resistance_fOhm_m2": {"r²SCAN": 0.23, "PBEsol": 0.26, "LAK": 0.24}, "added_as_percent_of_the_clean": {"r²SCAN": 13, "PBEsol": 15, "LAK": 14}, "agreement": "All 3 methods with a value have it raise the resistance, by 13% to 15%.", "in_r²SCAN": {"guest's_neighbours_within_1.25_times_its_shortest_bonds_A": {"Al": [2.43, 2.49, 2.52, 2.57, 2.59, 2.7, 2.72, 2.78, 2.8, 3.01]}, "widening_over_the_clean_boundary_A": -0.17, "grains'_slide_from_the_start_A": 0.3, "largest_change_in_a_distance_under_3.5_A_from_the_start_A": 0.31, "guest's_Bader_charge_e": "left out, as the program doubted its basins"}, "notes_on_the_results": {"doubts": ["In r²SCAN and PBEsol and LAK this cell or the clean one lacks the second, refined self-consistent run, so their difference is less sure.", "In the transmission's longer slab r²SCAN leaves a force of 0.10 eV/Å on a relaxed atom."]}}], "the_boundary": {"about": "In r²SCAN, for the clean boundary in the periodic bicrystal. A bond joins unlike atoms within 3.61 Å. An atom is disturbed if its neighbours lie, as a root mean square, over a tenth of the shortest bond from their places in either grain.", "lattice_constants_A": [4.087, 4.087, 4.087], "energy_J_m2": 0.94, "excess_volume_A3_per_A2": 0.29, "repeat's_area_A2": 81.8, "the_boundary's_plane_is": "no mirror or glide plane", "disturbed_atoms_per_nm2": 31.8, "net_bonds_missing_per_nm2": 4.9, "shortest_distances_A": {"bicrystal": {"Al–Al": 2.67, "Al–Sc": 2.76, "Sc–Sc": 3.05}, "bulk": {"Al–Al": 2.89, "Al–Sc": 2.89, "Sc–Sc": 4.09}}}, "structure_at_1.22_guests_per_nm2": {"guest's_place_among_the_atoms_between_counted_from_0": 36, "repeat_in_the_plane_A": [[11.5587, 0.0, 0.0], [0.0, 7.0782, 0.0]], "lower_crystal": {"fills_the_heights_below_A": 3.118, "vectors_A": [[5.7793, 0.0, 0.0], [0.0, 7.0782, 0.0], [-2.8897, 2.3594, 1.6684]], "atoms_A": [["Sc", 8.662, -0.122, 4.369], ["Al", 7.218, -0.122, 6.871], ["Al", 10.107, -0.122, 6.871], ["Al", 8.662, 2.237, 6.037]]}, "atoms_between_A": [["Al", 1.439, 2.244, 3.53], ["Al", 4.32, 2.242, 3.525], ["Al", 7.229, 2.243, 3.531], ["Al", 10.103, 2.245, 3.537], ["Al", -0.01, 6.947, 4.377], ["Al", 5.778, 6.944, 4.364], ["Sc", 8.67, 6.958, 4.382], ["Sc", 2.879, 6.95, 4.354], ["Al", 10.104, 4.598, 5.235], ["Al", 1.428, 4.596, 5.221], ["Al", 4.326, 4.592, 5.212], ["Al", 7.226, 4.595, 5.218], ["Al", 8.67, 2.242, 6.056], ["Al", 2.875, 2.245, 5.992], ["Sc", 5.788, 2.224, 6.002], ["Sc", -0.025, 2.232, 6.032], ["Al", 4.319, 6.931, 6.843], ["Al", 1.429, 6.938, 6.865], ["Al", 7.237, 6.936, 6.869], ["Al", 10.099, 6.947, 6.914], ["Al", 5.775, 4.563, 7.736], ["Al", 11.527, 4.554, 7.787], ["Sc", 2.873, 4.59, 7.792], ["Sc", 8.653, 4.605, 7.812], ["Al", 4.339, 2.205, 8.403], ["Al", 1.416, 2.221, 8.446], ["Al", 7.233, 2.205, 8.468], ["Al", 10.053, 2.225, 8.642], ["Sc", 5.775, 6.927, 9.286], ["Al", 2.913, 6.958, 9.346], ["Sc", 0.024, 6.923, 9.375], ["Al", 8.657, 6.978, 9.432], ["Al", 1.502, 4.716, 10.441], ["Al", 4.384, 4.702, 10.526], ["Al", 9.987, 4.595, 10.554], ["Al", 7.241, 4.639, 10.61], ["Ni", 8.252, 2.133, 10.677], ["Sc", 2.93, 2.313, 10.736], ["Al", 5.767, 2.243, 10.775], ["Al", 0.065, 2.321, 10.86], ["Al", 9.976, 0.216, 11.765], ["Al", 7.223, 0.067, 11.812], ["Al", 1.588, 0.094, 11.841], ["Al", 4.375, 0.028, 11.842], ["Al", 9.937, 2.731, 12.81], ["Al", 7.221, 2.756, 12.885], ["Sc", 0.002, 5.097, 12.965], ["Al", 4.418, 2.694, 12.998], ["Al", 1.525, 2.615, 13.055], ["Al", 5.785, 5.172, 13.51], ["Sc", 8.608, 5.182, 13.569], ["Sc", 2.963, 5.072, 13.571], ["Al", 10.156, 0.392, 14.443], ["Al", 7.174, 0.417, 14.501], ["Al", 1.396, 0.32, 14.519], ["Al", 4.366, 0.388, 14.551], ["Al", 8.677, 2.783, 15.298], ["Sc", -0.007, 2.753, 15.365], ["Sc", 5.803, 2.781, 15.396], ["Al", 2.913, 2.75, 15.399], ["Al", 10.146, 5.156, 16.046], ["Al", 1.424, 5.121, 16.076], ["Al", 7.232, 5.151, 16.122], ["Al", 4.347, 5.132, 16.139], ["Sc", 8.677, 0.409, 16.986], ["Al", 0.002, 0.384, 16.992], ["Al", 5.786, 0.383, 17.005], ["Sc", 2.89, 0.377, 17.023], ["Al", 10.12, 2.76, 17.823], ["Al", 1.448, 2.75, 17.835], ["Al", 7.234, 2.752, 17.842], ["Al", 4.344, 2.743, 17.854], ["Sc", 0.003, 5.113, 18.632], ["Al", 8.68, 5.114, 18.64], ["Al", 2.892, 5.101, 18.656], ["Sc", 5.789, 5.109, 18.647], ["Al", 4.344, 0.382, 19.509], ["Al", 1.445, 0.384, 19.503], ["Al", 10.119, 0.385, 19.497], ["Al", 7.233, 0.385, 19.501], ["Al", 5.788, 2.752, 20.342], ["Al", 0.005, 2.755, 20.334], ["Sc", 8.678, 2.749, 20.327], ["Sc", 2.894, 2.748, 20.332], ["Al", 7.239, 5.116, 21.164], ["Al", 4.337, 5.113, 21.166], ["Al", 1.452, 5.114, 21.165], ["Al", 10.117, 5.116, 21.162], ["Al", 8.676, 0.395, 22.002], ["Al", 2.896, 0.394, 22.007], ["Sc", 0.006, 0.396, 22.0], ["Sc", 5.787, 0.395, 22.003]], "upper_crystal": {"fills_the_heights_above_A": 22.425, "vectors_A": [[-5.7793, 0.0, 0.0], [0.0, -7.0782, 0.0], [2.8897, -2.3594, 1.6684]], "atoms_A": [["Sc", 5.786, 5.121, 18.671], ["Al", 7.231, 5.121, 21.174], ["Al", 4.341, 5.121, 21.174], ["Al", 5.786, 2.762, 20.34]]}}, "run_times": ["r²SCAN relaxation between two leads, in our DFT code (156 atoms): 12 s on one H200.", "r²SCAN relaxation of a bicrystal and its third vector, in our DFT code, 2 runs (120 to 240 atoms): 54 to 259 s each on 32 vCPUs (AMD EPYC, AMD EPYC 9755).", "r²SCAN relaxation of a bicrystal and its third vector, in our DFT code, 2 runs (120 to 240 atoms): 13 to 16 s each on one H100.", "r²SCAN relaxation between two leads, in our DFT code (312 atoms): 454 s on 32 vCPUs (AMD EPYC 9755).", "r²SCAN transmission in our DFT code, 2 runs (236 to 472 atoms): 159 to 2,042 s each on one H100.", "PBEsol transmission in our DFT code, 2 runs (236 to 472 atoms): 117 to 401 s each on one H100.", "LAK transmission in our DFT code (472 atoms): 3,220 s on one H100.", "LAK transmission in our DFT code, 2 runs (236 atoms): 2,764 to 4,592 s each on 32 vCPUs (AMD EPYC).", "r²SCAN relaxation between two leads, in our DFT code (156 atoms): 18 s on one H100.", "r²SCAN transmission in our DFT code (236 atoms): 2,573 s on 32 vCPUs (AMD EPYC).", "PBEsol transmission in our DFT code (236 atoms): 3,409 s on 32 vCPUs (Intel Xeon)."]}